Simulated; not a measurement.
{"formula": "SnBr2", "space_group": "P6_3/m", "property": "band gap", "method": {"name": "HSE06, without phonons or spin–orbit coupling, but for the values that name the coupling", "program": "dft", "known_error": "In our tests on 31 oxides and halides of Zn, Cd, Ga, In, Ge, Sn or Sb, HSE06's gap was nearly always narrower than the measured one, by 0.55 eV on average."}, "notes": ["The change that spin–orbit coupling makes to the gap is from HSE06 made self-consistent with it."], "structure": {"cell": {"a": 12.351, "c": 4.326}, "sites": [["Sn", "6h", 0.1061, 0.4138, 0.25], ["Br", "6h", 0.2417, 0.2344, 0.25], ["Br", "6h", 0.5177, 0.1358, 0.25]], "relaxed_in": "r²SCAN+rVV10", "starting_structure": "a calculated one from the Materials Project"}, "values": {"band_gap_eV": 3.19, "gap_type": "direct", "valence_top_at": "M", "conduction_bottom_at": "M", "least_direct_gap_eV": 3.19, "band_gap_with_spin_orbit_eV": 3.11, "least_direct_gap_with_spin_orbit_eV": 3.11}, "measured": ["Measured on SnBr2 (Pnma): band gap 3.4 eV.", "Measured on SnBr2 (Pnma): band gap 3.5 eV (single crystal, 300 K, optical absorption).", "Measured on SnBr2 (Pnma): band gap 3.4 eV (powder, 300 K, diffuse reflectance)."], "ground_state": {"method": "r²SCAN+rVV10", "program": "dft", "energy_above_hull_meV_per_atom": 0, "band_gap_eV": 2.72, "band_gap_with_spin_orbit_eV": 2.64, "magnetic_order": "none"}, "run_times": {"this_property": ["HSE06 single point with band energies (18 atoms, 24 k-points, bands at 2 k-points): 41 s on 32 vCPUs (AMD EPYC).", "HSE06 single point (18 atoms, 16 k-points): 19 s on 16 vCPUs (AMD EPYC).", "HSE06+SOC single point (18 atoms, 16 k-points): 98 s on 32 vCPUs (AMD EPYC).", "Together these used 79 vCPU-minutes."]}}